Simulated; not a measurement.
{"formula": "Tl2CdCl2F2", "space_group": "I4/mmm", "property": "Bader charges", "method": {"name": "r²SCAN, with Bader's analysis of the density", "program": "our DFT code", "known_error": "In our tests on over 100 crystals, our DFT code's and VASP's mean charges of an element differed by 0.01 e in the median, and by about 0.3 e at most, in perchlorates, where our DFT code's match a calculation with all the electrons."}, "notes": ["A Bader charge is not an oxidation state: in a salt it's usually smaller, and in an alloy it also counts how the atoms share the space.", "Our own script averages the atoms' charges, and gives any maximum of the density on a bond between two like atoms of a non-metal or metalloid to those atoms.", "The values leave out spin–orbit coupling.", "The remaining notes are on the crystal's structure and ground state.", "Without spin–orbit coupling, the gap in r²SCAN of a halide of Tl or Pb is typically about 10% too narrow.", "With spin–orbit coupling a gap in r²SCAN is usually too narrow, so it needn't be nearer the real one than the gap without."], "values": {"mean_charges_e": {"Tl": 0.8, "Cd": 1.39, "Cl": -0.69, "F": -0.8}, "mean_basin_volumes_Å3": {"Tl": 28.8, "Cd": 14.3, "Cl": 30.7, "F": 14.1}}, "structure": {"cell": {"a": 4.531, "c": 15.75}, "sites": [["Tl", "4e", 0, 0, 0.3715], ["Cd", "2a", 0, 0, 0], ["Cl", "4e", 0, 0, 0.1642], ["F", "4c", 0, 0.5, 0]], "relaxed_in": "r²SCAN", "starting_structure": "a calculated one from the Alexandria database"}, "ground_state": {"method": "r²SCAN", "program": "our DFT code", "energy_above_hull_meV_per_atom": 0, "magnetic_order": "none"}, "run_times": {"this_property": ["Our DFT code, r²SCAN single point with Bader charges (7 atoms, 243 k-points): 4 s on 4 vCPUs (AMD EPYC)."]}}